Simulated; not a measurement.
{"formula": "YCuS2", "space_group": "P2_12_12_1", "property": "Seebeck coefficient against doping and temperature", "of": {"carriers": "electrons"}, "method": {"name": "Boltzmann equation at a constant relaxation time, on r²SCAN's bands with spin–orbit coupling", "program": "The DFT code and BoltzTraP2 26.3.1", "known_error": "In our only tests with gaps over 1 eV in r²SCAN, on three oxides and TiCoSb, whose gaps reach 2.2 eV, it fell short of all 14 measured coefficients, typically by a third. Our checks add no k-points between the lines that a note describes, so a value can occasionally be off by several times what they show, above all where many bands cross near an edge, as in a supercell."}, "notes": ["Each mass is that of one parabolic band with as many electrons and the same conductivity or Seebeck coefficient.", "The values without an axis are for grains of all orientations side by side.", "While one sign of carrier conducts, the coefficient depends on how the relaxation time changes with energy, and not on its length. The second set of values has scattering in proportion to the density of states, which in doped crystals missed measurements by more, nearly always falling short, and sometimes had the wrong sign.", "Doping only moves the Fermi level in the static crystal's bands, which is crude at 10²¹ per cm³. Phonon drag and polarons are left out, and whether the crystal can be so doped or so heated isn't calculated.", "The remaining notes are on the crystal's structure and ground state.", "r²SCAN puts Cu's and Ag's filled d levels too high, so such a compound's gap is typically 0.6 to 1.1 eV too narrow, and can close."], "caution": "The crystal's structure or ground state is in some doubt; see the notes after the results.", "values": {"net_doping_per_cm3": [1e+18, 1e+19, 1e+20, 1e+21], "seebeck_coefficient_microvolt_per_K": {"300 K": [-436, -244, -91, -54], "600 K": [-542, -346, -173, -98], "900 K": [-625, -430, -248, -130]}, "seebeck_coefficient_with_scattering_by_density_of_states_microvolt_per_K": {"300 K": [-384, -194, -50, 0], "600 K": [-472, -276, -99, -2], "900 K": [-529, -332, -146, -21]}, "seebeck_coefficient_by_axis_microvolt_per_K": {"a": {"300 K": [-440, -248, -95, -49], "600 K": [-547, -351, -177, -90], "900 K": [-626, -430, -247, -121]}, "b": {"300 K": [-434, -242, -89, -58], "600 K": [-542, -346, -174, -94], "900 K": [-624, -430, -249, -124]}, "c": {"300 K": [-430, -237, null, -67], "600 K": [-529, -333, -161, -126], "900 K": [-623, -428, -252, null]}}, "conductivity_over_relaxation_time_1e18_per_ohm_m_s": {"300 K": [0.045, 0.44, 4.0, 30], "600 K": [0.04, 0.4, 3.7, 29], "900 K": [0.036, 0.35, 3.4, 27]}, "conductivity_over_relaxation_time_by_axis_1e18_per_ohm_m_s": {"a": {"300 K": [0.07, 0.7, 6.7, 51], "600 K": [0.066, 0.66, 6.3, 48], "900 K": [0.059, 0.59, 5.7, 45]}, "b": {"300 K": [0.032, 0.32, 2.9, 23], "600 K": [0.029, 0.29, 2.7, 22], "900 K": [0.026, 0.25, 2.4, 20]}, "c": {"300 K": [0.031, 0.31, 2.6, 15], "600 K": [0.026, 0.26, 2.3, 16], "900 K": [0.022, 0.22, 2.0, null]}}, "undoped_seebeck_coefficient_microvolt_per_K": {"600 K": -557, "900 K": -456}, "undoped_seebeck_coefficient_with_scattering_by_density_of_states_microvolt_per_K": {"600 K": -1053, "900 K": -725}, "undoped_seebeck_coefficient_by_axis_microvolt_per_K": {"a": {"600 K": -806, "900 K": -639}, "b": {"600 K": -113, "900 K": -165}, "c": {"600 K": -634, "900 K": -437}}, "undoped_conductivity_over_relaxation_time_1e18_per_ohm_m_s": {"600 K": 1.4e-05, "900 K": 0.0021}, "undoped_conductivity_over_relaxation_time_by_axis_1e18_per_ohm_m_s": {"a": {"600 K": 2e-05, "900 K": 0.0031}, "b": {"600 K": 1.3e-05, "900 K": 0.0018}, "c": {"600 K": 8.5e-06, "900 K": 0.0013}}, "undoped_carriers_of_each_sign_per_cm3": {"600 K": 250000000000000.0, "900 K": 4.5e+16}, "fermi_level_above_the_conduction_band_bottom_eV": {"300 K": [-0.06, 0.0, 0.11, 0.35], "600 K": [-0.19, -0.07, 0.08, 0.33], "900 K": [-0.35, -0.17, 0.03, 0.3]}, "conductivity_mass_in_electron_masses": {"300 K": [0.63, 0.64, 0.7, 0.95], "600 K": [0.7, 0.7, 0.75, 0.98], "900 K": [0.79, 0.79, 0.83, 1.0]}, "seebeck_mass_in_electron_masses": {"300 K": [0.64, 0.65, 0.69, 1.8], "600 K": [0.73, 0.74, 0.81, 1.8], "900 K": [0.93, 0.94, 1.0, 1.7]}, "highest_power_factor_over_relaxation_time_1e10_W_per_m_K2_s": {"300 K": 8.7, "600 K": 28, "900 K": 46}, "doping_at_that_power_factor_per_cm3": {"300 K": 1e+21, "600 K": 1e+21, "900 K": 1e+21}, "seebeck_coefficient_at_that_power_factor_microvolt_per_K": {"300 K": -54, "600 K": -98, "900 K": -130}, "with_a_coefficient_of_at_least_100_microvolt_per_K": {"highest_power_factor_over_relaxation_time_1e10_W_per_m_K2_s": {"300 K": 3.5, "600 K": 26}, "doping_at_that_power_factor_per_cm3": {"300 K": 5e+19, "600 K": 9e+20}, "seebeck_coefficient_at_that_power_factor_microvolt_per_K": {"300 K": -133, "600 K": -101}}, "gap_of_these_bands_eV": 1.34}, "structure": {"cell": {"a": 4.21, "b": 6.059, "c": 12.557}, "sites": [["Y", "4a", 0.2272, 0.1862, 0.1233], ["Cu", "4a", 0.008, 0.3111, 0.6287], ["S", "4a", 0.2266, 0.1127, 0.7767], ["S", "4a", 0.2331, 0.5241, 0.9804]], "relaxed_in": "r²SCAN", "starting_structure": "a calculated one from the Materials Cloud three-dimensional crystals database, as copied in the data set Massive Atomic Diversity"}, "ground_state": {"method": "r²SCAN", "program": "dft", "energy_above_hull_meV_per_atom": 52, "magnetic_order": "none"}, "notes_on_the_results": {"notes": ["The bands have a gap of 1.34 eV, against a gap of 1.34 eV without spin–orbit coupling.", "The sums count the calculated bands' states within 1.2 eV of the band edges, with BoltzTraP2's limit on the Fermi function's argument (fd._FD_XMAX) set to 60. For the second set, our script finds the mean squared velocity at each energy in bins of 0.005 meV, on up to eight randomly shifted k-meshes.", "BoltzTraP2 interpolated the bands from 252 k-points that symmetry leaves distinct, and misses further points near the edges by about 1 meV. The crystal's lattice planes lie up to 12.6 Å apart, so each k-point near a band edge was put on a line of 12 across the zone, at right angles to those planes. As a check, the sums were repeated with lines of half as many, and with a Fourier series that is smoother from one line to the next, each time with other random shifts. That changes the given tables of Seebeck coefficients and conductivities by 5% or less, with a coefficient's size taken as at least 86 μV/K and at most 500. Any that it changes by over 5%, or doesn't give, is null, as is an axis's coefficient wherever its conductivity is. So is any mass or power factor that rests on one, or itself changes by over 10%, or whose best doping isn't settled.", "The undoped values hang on the gap, and the coefficient above all on the assumption that electrons and holes have the same relaxation time. At 600 and 900 K they hold only for a perfect crystal, since a real one's defects can outnumber so few carriers. At 300 K so few carriers cross the gap that they aren't given.", "The highest power factor is sought among the dopings of 10¹⁷ to 10²¹ per cm³ that give the coefficient the carriers' own sign, and leave the Fermi level within 0.5 eV of the gap. At 300, 600 and 900 K it is still rising at one of those limits. At 300 and 600 K its coefficient is under 100 μV/K in size, so the carriers' own conduction of heat would leave a poor thermoelectric.", "The remaining notes are on the crystal's structure and ground state.", "The crystal lies 52 meV per atom above another structure of this formula, one from the Materials Project in space group Pnma."]}, "run_times": {"this_property": ["r²SCAN+SOC single point with band energies, 3 runs (16 atoms, 30 k-points): from 16 s (bands at 10 k-points) to 50 s (bands at 77 k-points) on 16 vCPUs (AMD EPYC), summing to 96 s.", "r²SCAN+SOC single point with band energies (16 atoms, 30 k-points, bands at 163 k-points): 1.8 min on 16 vCPUs (Intel Xeon).", "BoltzTraP2, band interpolation and Boltzmann transport, 3 runs (16 atoms, 30 bands): from 28 s (252 irreducible k-points) to 32 s (153 irreducible k-points) on 4 vCPUs (AMD EPYC), summing to 91 s.", "Together these used 61 vCPU-minutes."]}}